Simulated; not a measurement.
{"formula": "CaGa2", "space_group": "Imma", "property": "electric field gradients and quadrupole couplings", "method": {"name": "r²SCAN", "program": "dft", "known_error": "In our tests on 74 crystals, 83 quadrupole couplings of various elements lay typically 10% from the measured ones, and within 25% four times in five, though small ones can be far off."}, "notes": ["The gradients are for atoms at rest. Vzz is the tensor's principal value of largest size. A coupling is the size of eQVzz/h, for the isotope's tabulated quadrupole moment Q (Stone, IAEA, INDC(NDS)-0833, 2021)."], "caution": "Some of these results are doubtful; see the notes after them.", "values": {"sites": {"Ca": {"Vzz_1e21_V_per_m2": 0.79, "asymmetry": 0.11, "isotope": "43Ca", "quadrupole_coupling_size_MHz": 0.779, "highest_NQR_line_MHz": 0.167}, "Ga": {"Vzz_1e21_V_per_m2": 1.77, "asymmetry": 0.78, "Vzz_axis": "towards a neighbouring Ga", "isotope": "69Ga", "quadrupole_coupling_size_MHz": 7.31, "highest_NQR_line_MHz": 4.01}}}, "measured": ["Measured on CaGa2 (P63/mmc): quadrupole coupling 18.3 MHz (for Ga, for ⁶⁹Ga, by nuclear magnetic resonance, on a powder)."], "structure": {"cell": {"a": 4.51, "b": 7.348, "c": 7.588}, "sites": [["Ca", "4e", 0, 0.25, 0.0431], ["Ga", "8h", 0, 0.0615, 0.661]], "relaxed_in": "r²SCAN", "starting_structure": "a calculated one from the Alexandria database"}, "ground_state": {"method": "r²SCAN", "program": "dft", "energy_above_hull_meV_per_atom": 22, "magnetic_order": "none"}, "notes_on_the_results": {"notes": ["By Löwdin's projections, Ga's p orbital along the axis of Vzz holds 0.74 electrons, and the two across it 0.79 each on average. These counts move charge from anions to cations, so they compare only between sites with like neighbours, and to about 0.03 electron. In our tests an imbalance of under 0.2 electron followed the gradient poorly.", "At Ca, a coarser mesh of k-points may change the gradient by up to a quarter, or by 0.04 × 10²¹ V/m² where it is small.", "The remaining notes are on the crystal's structure and ground state.", "The crystal lies 22 meV per atom above another structure of this formula, one from the Materials Project in space group P6_3/mmc."]}, "run_times": {"this_property": ["r²SCAN single point with electric field gradients (6 atoms, 3,456 k-points): 21 s on 16 vCPUs (Intel Xeon).", "r²SCAN single point with electric field gradients (6 atoms, 1,440 k-points): 26 s on 4 vCPUs (Intel Xeon).", "r²SCAN single point (6 atoms, 768 k-points): 13 s on 4 vCPUs (AMD EPYC).", "Together these used 8.2 vCPU-minutes."]}}